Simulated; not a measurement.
{"formula": "Rb2NaGaBi2", "space_group": "Ibam", "property": "effective masses", "method": {"name": "r²SCAN+rVV10 without spin–orbit coupling or phonons, as the bare bands' conductivity masses, averaged over each edge's carriers at 300 K", "program": "The DFT code and BoltzTraP2 26.3.1", "known_error": "In our tests on two lead chalcogenides, of whose gaps spin–orbit coupling takes much, masses without it were about four times the measured ones or more."}, "notes": ["A carrier's mass is the harmonic mean over directions.", "The distance to the next band is the least at one k-point, among the states within 0.1 eV of the edge.", "A density-of-states mass gives the effective density of states at 300 K, and can lie under the conductivity mass where a band isn't parabolic.", "Coordinates of k are in the reciprocal axes of the conventional cell.", "The remaining notes are on the crystal's structure and ground state.", "The ground state's two gaps alone don't show whether spin–orbit coupling has inverted the bands.", "Without spin–orbit coupling, the gap in r²SCAN+rVV10 of a compound of Pb, Bi or Po can be far wider than the real one, as it is in PbTe and Bi₂Te₃.", "With spin–orbit coupling a gap in r²SCAN+rVV10 is usually too narrow, unless the bands are inverted, so it needn't be nearer the real one than the gap without."], "caution": "Some of these results are doubtful; see the notes after them.", "values": {"electron_mass_mₑ": 0.11, "electron_masses_by_direction_mₑ": {"along c": 0.095, "along a": 0.098, "along b": 0.13}, "electron_density_of_states_mass_mₑ": 0.096, "effective_density_of_conduction_states_at_300_K_per_cm3": 7.4e+17, "conduction_bottom_at": "Γ", "distance_to_the_next_conduction_band_eV": 0.2, "hole_mass_mₑ": 0.76, "hole_masses_by_direction_mₑ": {"along a": 0.32, "along c": 1.3, "along b": 22}, "hole_density_of_states_mass_mₑ": 2.1, "effective_density_of_valence_states_at_300_K_per_cm3": 7.4e+19, "valence_top_at": "near k = (0, 0.43, 0)", "distance_to_the_next_valence_band_eV": 0.07}, "structure": {"cell": {"a": 7.308, "b": 16.317, "c": 7.251}, "sites": [["Rb", "8j", 0.2364, 0.1673, 0], ["Na", "4a", 0, 0, 0.25], ["Ga", "4b", 0.5, 0, 0.25], ["Bi", "8j", 0.2077, 0.4037, 0]], "relaxed_in": "r²SCAN+rVV10", "starting_structure": "a calculated one, made by putting other elements into a structure from the Materials Project or the Crystallography Open Database and relaxing it with the learned potential PET-OMat"}, "ground_state": {"method": "r²SCAN+rVV10", "program": "dft", "energy_above_hull_meV_per_atom": 0, "magnetic_order": "none"}, "notes_on_the_results": {"notes": ["Spin–orbit coupling, which is left out, takes much of HSE06's gap, so the real masses may be far from these, and even several times lighter.", "The valence band comes within 0.02 eV of its top at Γ too.", "Spin–orbit coupling may invert these bands, which would make these masses false."]}, "run_times": {"this_property": ["r²SCAN+rVV10 single point with band energies, 6 runs (12 atoms, 72 k-points): from 10 s (bands at 30 k-points) to 38 s (bands at 320 k-points) on 16 vCPUs (Intel Xeon), summing to 2.8 min.", "r²SCAN+rVV10 single point with band energies (12 atoms, 72 k-points, bands at 1 k-point): 22 s on 4 vCPUs (Intel Xeon).", "BoltzTraP2, band interpolation and Boltzmann transport (12 atoms, 5 bands, 674 irreducible k-points): 12 s on 4 vCPUs (Intel Xeon).", "Together these used 47 vCPU-minutes."]}}